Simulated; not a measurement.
{"formula": "CuCoGaF6", "space_group": "P-31c", "property": "effective masses", "method": {"name": "r²SCAN+U without spin–orbit coupling or phonons, as the bare bands' conductivity masses, averaged over each edge's carriers at 300 K", "program": "The DFT code and BoltzTraP2 26.3.1"}, "notes": ["A carrier's mass is the harmonic mean over directions.", "The distance to the next band is the least at one k-point, among the states within 0.1 eV of the edge.", "Spin–orbit coupling splits a degenerate valence top, and can make the holes' density-of-states mass lighter.", "The moments are held in their order, which a real crystal may have lost at 300 K. Another order, even of nearly the same energy, can halve or double a heavy mass.", "These masses can depend strongly on the U, and with the same U two codes differed by a quarter in one of our tests. Real carriers in such a crystal may hop as small polarons, which are left out.", "The remaining notes are on the crystal's structure and ground state.", "In our tests on five chlorides and bromides, the gap in r²SCAN with a U was up to 1.5 eV too narrow. We have tested no fluoride, whose gap may be several eV too narrow.", "r²SCAN+U can choose the wrong magnetic order, or give one to a crystal that really has none."], "caution": "Some of these results are doubtful; see the notes after them.", "structure": {"cell": {"a": 5.223, "c": 9.13}, "sites": [["Cu", "2b", 0, 0, 0], ["Co", "2c", "1/3", "2/3", 0.25], ["Ga", "2d", "2/3", "1/3", 0.25], ["F", "12i", 0.0212, 0.3667, 0.637]], "relaxed_in": "r²SCAN+U (U = 2.3 eV on Co)", "starting_structure": "a calculated one from the Alexandria database"}, "values": {"electron_mass_mₑ": 0.54, "electron_masses_by_direction_mₑ": {"in the ab plane": 0.52, "along c": 0.59}, "electron_density_of_states_mass_mₑ": 0.53, "effective_density_of_conduction_states_at_300_K_per_cm3": 9.7e+18, "conduction_bottom_at": "Γ", "distance_to_the_next_conduction_band_of_its_spin_eV": 0.45, "hole_mass_mₑ": 17, "hole_masses_by_direction_mₑ": {"in the ab plane": 20, "along c": 13}, "hole_density_of_states_mass_mₑ": 33, "effective_density_of_valence_states_at_300_K_per_cm3": 4.7e+21, "valence_top_at": "Γ", "distance_to_the_next_valence_band_of_its_spin_eV": 0.0}, "ground_state": {"method": "r²SCAN+U", "program": "dft", "energy_above_hull_meV_per_atom": 122, "magnetic_order": "antiferromagnetic", "kind_of_order_is_decided_in_this_method": false}, "notes_on_the_results": {"notes": ["Two bands of one spin meet at the valence top, to within 5 meV.", "The gap of these bands, 0.25 eV, is well under HSE06's, 2.24, but HSE06 can overstate the gaps of such compounds, so either may be the nearer.", "The real crystal may be a metal, without these band edges.", "The remaining notes are on the crystal's structure and ground state.", "The magnetic order is undecided, since the lowest states are too close to rank with confidence."], "on_the_method": {"known_error": "We have no test on magnets or on bands as narrow as its holes', whose masses depend strongly on the functional and the U, and whose real carriers often hop as small polarons."}}, "run_times": {"this_property": ["r²SCAN+U single point with band energies, 6 runs (18 atoms, 196 k-points, spin-polarised): from 17 s (bands at 1 k-point) to 91 s (bands at 320 k-points) on 16 vCPUs (AMD EPYC), summing to 4.0 min.", "BoltzTraP2, band interpolation and Boltzmann transport (18 atoms, 22 bands, 180 irreducible k-points): 12 s on 4 vCPUs (AMD EPYC).", "Together these used 64 vCPU-minutes."]}}